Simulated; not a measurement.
{"formula": "Ba4OS3", "space_group": "Pmm2", "property": "relaxed structure and formation energy", "method": {"name": "r²SCAN+rVV10", "program": "dft", "known_error": "On compounds with a large volume per atom in our tests, it missed measured formation enthalpies by 0.06 eV per atom and volumes by 1.7% on average. Its competing phases and elements may have used one too. Put on one zero, their energies agreed within 0.13 meV per atom in nine of ten, but about one magnetic run in fifty ended in another state."}, "notes": ["A learned potential took the relaxation's first steps, and DFT finished it. No distortion of lower symmetry was looked for, except any that an order of spins or orbitals brings, so the crystal may be unstable against one.", "The hull is built from a list of measured and predicted phases of these elements, in the same method. Most of those were relaxed by a learned potential and then loosely by DFT, which in a few left the potential's cell as it was.", "A label such as Ba1 counts that element's sites, in the structure's order.", "The formation energy is relative to bcc Ba, O₂ molecules and orthorhombic S₈.", "Our list of phases has no other structure of this formula, so none was compared.", "The gap in r²SCAN+rVV10 is typically 20 to 30% too narrow, by our tests."], "values": {"formation_energy_eV_per_atom": -2.457, "energy_above_hull_meV_per_atom": 87, "cohesive_energy_eV_per_atom": 5.08, "band_gap_eV": 2.43, "gap_is_direct": true, "least_direct_gap_eV": 2.43, "density_g_per_cm3": 4.55, "volume_Å3_per_atom": 30.15, "magnetic_order": "none", "dimensions_of_bonding": 3, "is_polar": true, "nearest_neighbours_Å": {"Ba–O": 2.52, "Ba–S": 3.08}, "neighbours": {"Ba1": "1 O at 2.52 Å and 4 S at 3.08 Å [BaOS₄ square pyramid]", "Ba2": "6 S (4 at 3.11, 1 at 3.16 and 1 at 3.18 Å) [BaS₆ octahedron]", "Ba3": "2 O at 2.94 Å and 4 S (1 at 3.13, 1 at 3.22 and 2 at 3.25 Å) [BaO₂S₄ octahedron, angles 84 to 99°]", "O": "5 Ba (1 at 2.52 and 4 at 2.94 Å)", "S1": "6 Ba (1 at 3.16, 1 at 3.18 and 4 at 3.25 Å)", "S2": "6 Ba at 3.08 to 3.22 Å"}, "shortest_distances_of_other_pairs_Å": {"Ba–Ba": 3.92}, "lowest_mixture_of_other_formulas": [{"formula": "BaS", "space_group": "Fm-3m", "share_of_atoms": 0.75, "formation_energy_eV_per_atom": -2.448, "structure_is_from": "the Materials Project"}, {"formula": "BaO", "space_group": "Fm-3m", "share_of_atoms": 0.25, "formation_energy_eV_per_atom": -2.831, "structure_is_from": "the Materials Project"}], "energy_above_that_mixture_meV_per_atom": 87}, "structure": {"cell": {"a": 4.336, "b": 8.769, "c": 6.343}, "sites": [["Ba", "1a", 0, 0, 0], ["Ba", "1b", 0, 0.5, 0.0538], ["Ba", "2h", 0.5, 0.2233, 0.5493], ["O", "1a", 0, 0, 0.603], ["S", "1b", 0, 0.5, 0.5554], ["S", "2h", 0.5, 0.2456, 0.0562]], "relaxed_in": "r²SCAN+rVV10", "before_relaxation": {"source": "a calculated one from the Open Quantum Materials Database", "space_group": "Pm", "cell": {"a": 6.392, "b": 4.37, "c": 8.853, "beta": 90.23}, "sites": [["Ba", "1a", 0, 0, 0], ["Ba", "1a", 0.0522, 0, 0.5002], ["Ba", "1b", 0.5021, 0.5, 0.7267], ["Ba", "1b", 0.5064, 0.5, 0.2778], ["O", "1a", 0.4508, 0, 0.5061], ["S", "1a", 0.4986, 0, 0.0053], ["S", "1b", 0.9945, 0.5, 0.7457], ["S", "1b", 0.9997, 0.5, 0.2537]]}}, "notes_on_the_results": {"notes": ["The crystal's relaxation began in space group Pm with 8 atoms in the primitive cell, and ended within 0.03 Å of the higher symmetry of space group Pmm2.", "Through its 1 O and 4 S, Ba1 shares edges with 8 Ba, and corners with 8 Ba (Ba–S–Ba 94 to 173°). Through its 6 S, Ba2 shares edges with 12 Ba, and corners with 6 Ba (Ba–S–Ba 173 to 180°). Through its 2 O and 4 S, Ba3 shares edges with 10 Ba, and corners with 8 Ba (Ba–S/O–Ba 94 to 179°).", "No moments survive from a start with parallel spins.", "The band gap is direct, at Γ."]}, "run_times": {"relaxation_and_ground_state": ["The learned potential PET-MAD, first guess at the structure, which DFT may not use (8 atoms): 9 s on 4 vCPUs (AMD EPYC).", "r²SCAN+rVV10 single point (8 atoms, 48 k-points, spin-polarised): 17 s on 4 vCPUs (AMD EPYC).", "r²SCAN+rVV10 relaxation, 2 runs (8 atoms): 11 s (48 k-points, 7 steps) and 18 s (144 k-points, 4 steps) on 16 vCPUs (AMD EPYC).", "r²SCAN+rVV10 single point with band energies (8 atoms, 54 k-points, bands at 78 k-points): 9 s on 16 vCPUs (AMD EPYC).", "r²SCAN+rVV10 single point with band energies (8 atoms, 54 k-points, bands at 4 k-points): 12 s on 4 vCPUs (AMD EPYC).", "Together these used 13 vCPU-minutes."]}}